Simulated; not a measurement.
{"formula": "ScZr", "space_group": "Pnma", "property": "optical response and colour of a metal", "method": {"name": "r²SCAN", "program": "dft", "known_error": "In our tests on 21 metals, its reflectance near 633 nm missed the measured one by 4 percentage points in the median, but by 19 to 28 in copper, TiN and AuAl₂, and in an earlier test by 38 in VN."}, "notes": ["The spectrum is that of independent particles, without local fields or spin–orbit coupling. The free electrons' damping isn't calculated, but taken as 0.1 eV. The transitions between bands are smeared by 0.1 eV, and their lifetimes, which would smooth peaks and dips, are left out.", "A reflectance is a flat surface's at normal incidence, and the colour is that of its mirror reflection in daylight. They and ε are means over polarisations. The film is free-standing and has that mean ε, and the sunlight is AM1.5G. The sphere is far smaller than the wavelength, and a value for a range is a mean over photon energy. The dip is the lowest clear local minimum from 390 to 750 nm, and its place is only rough.", "The lowest plasmon is taken as the first energy at which ε₁ rises through zero with an ε₂ under 2, or under 5 if that zero is sharp. The strongest peak of energy loss can lie far higher. Over 8 eV ε₁ often grazes zero, so the plasmon can be many eV wide, and another zero could have counted. Its energy hasn't been tested against measurement."], "values": {"unscreened_plasma_energy_of_free_electrons_eV": 2.77, "least_unscreened_plasma_energy_over_polarisations_eV": 2.27, "polarisation_of_plasmon_and_onset": "along b", "lowest_plasmon_eV": 8.55, "interband_onset_eV": null, "reflectance_percent": {"450 nm": 60, "550 nm": 55, "633 nm": 56, "650 nm": 56}, "permittivity_at_633_nm": {"ε1": 0.21, "ε2": 23}, "dip_in_reflectance": {"wavelength_nm": 540, "reflectance_percent": 55}, "interband_ε2": {"0.5 eV": 54, "0.75 eV": 37, "1 eV": 31, "1.25 eV": 33, "1.5 eV": 27, "2 eV": 23, "3 eV": 14, "5 eV": 6.8}, "colour_CIELAB": {"L*": 80, "a*": 2, "b*": -3, "C*": 4}, "sunlight_absorbed_by_an_opaque_piece_percent": 41, "daylight_through_a_10_nm_film_percent": 20, "width_of_hyperbolic_range_eV": 0.0, "absorption_of_a_small_sphere_in_water_um2_per_um3": {"400 to 700 nm": 14, "700 to 1350 nm": 4.8}, "mean_interband_ε2_from_800_to_2500_nm": 34}, "structure": {"cell": {"a": 5.688, "b": 5.126, "c": 6.546}, "sites": [["Sc", "4c", 0.0833, 0.25, 0.124], ["Zr", "4c", 0.0831, 0.25, 0.6264]], "relaxed_in": "r²SCAN", "starting_structure": "a calculated one from the Open Quantum Materials Database"}, "ground_state": {"method": "r²SCAN", "program": "dft", "energy_above_hull_meV_per_atom": 16, "magnetic_order": "none"}, "notes_on_the_results": {"notes": ["The free electrons' plasma energy is 2.77 eV (2.6 along a, 3.3 along b and 2.3 along c). The plasmon is given for light polarised along b, where the crystal conducts best. That polarisation's ε₁ first rises through zero at 0.94 eV, but with an ε₂ of 35 that is too damped to count as a plasmon. The lowest zero that is sharp, or has little loss, is the plasmon at 8.55 eV. By axis, the lowest plasmons are: 6.58 eV (a zero at 0.43 eV is too damped) along a, none under 8 eV (a zero at 0.94 eV is too damped) along b and 6.60 eV (a zero at 0.79 eV is too damped) along c.", "Up to 8 eV, the mean ε₂ of the transitions between bands has a local peak of 6.1 at 7.4 eV. For light polarised along b, the ε₂ of the transitions between bands is already over 1 at 0.3 eV, the lowest energy that is looked at, so no onset is given. A clear window, in which it stays under 1 just above the plasmon, is looked for only where the plasmon lies under 5 eV.", "At 633 nm, by axis, ε is 4.9 + 21i along a, −6.5 + 22i along b and 2.2 + 24i along c. Depending on the polarisation, it reflects 52% along a, 61% along b and 55% along c, a contrast of 10 points by the unrounded values.", "The absorption of a small sphere of it in water has no strong, clear peak between 0.5 and 5 eV, but rises to 78 μm² per μm³ by 5 eV. The sphere's plasmon needs ε₁ near −3.5 and a small ε₂.", "From 6.59 eV to 7.42 eV, ε₁ is negative for one polarisation and positive for another, and that is the widest of several such stretches. But to count as hyperbolic it has to be larger in size than ε₂ in both, and no such range is 0.05 eV wide. Within that stretch it comes nearest at 7.30 eV, where ε is 2.4 + 5.6i along a, −2.0 + 4.6i along b and 1.7 + 5.7i along c."]}, "run_times": {"this_property": ["r²SCAN single point with independent-particle optics (8 atoms, 336 k-points, 168-point k-mesh for the optics, 142 bands, k·p interpolation between the k-points): 1.7 min on 4 vCPUs (AMD EPYC)."]}}